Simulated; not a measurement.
{"formula": "Sr2AgAs", "space_group": "Fm-3m", "property": "band gap", "method": {"name": "HSE06, without phonons or spin–orbit coupling, but for the values that name the coupling", "program": "dft", "known_error": "In our tests on 80 compounds of Cu or Ag, HSE06 missed the measured gap by 0.35 eV on average, and was usually too narrow."}, "notes": ["HSE06's band edges were sought on its k-mesh, at points where the ground state's bands lie at or near their edges, and where its own levels pointed to a narrower gap. So a place that symmetry doesn't fix is usually taken from those bands, and is only rough.", "Coordinates of k are in the reciprocal axes of the conventional cell."], "structure": {"cell": {"a": 7.607}, "sites": [["Sr", "8c", 0.25, 0.25, 0.25], ["Ag", "4a", 0, 0, 0], ["As", "4b", 0.5, 0.5, 0.5]], "relaxed_in": "r²SCAN+rVV10", "starting_structure": "a calculated one from the Alexandria database"}, "values": {"band_gap_eV": 0.25, "gap_type": "indirect", "valence_top_at": "L", "conduction_bottom_at": "near k = (0.42, 0, 0)", "least_direct_gap_eV": 0.54, "least_direct_gap_at": "L", "band_gap_with_spin_orbit_eV": 0.25}, "ground_state": {"method": "r²SCAN+rVV10", "program": "dft", "energy_above_hull_meV_per_atom": 122, "band_gap_eV": 0.22, "magnetic_order": "none"}, "notes_on_the_results": {"notes": ["Spin–orbit coupling doesn't change the gap in r²SCAN on this structure, and so is taken not to change HSE06's."]}, "run_times": {"this_property": ["HSE06 single point with band energies, 2 runs (4 atoms, 5×5×5 k-mesh, bands at 3 k-points): 11 to 18 s each on 16 vCPUs (Intel Xeon).", "r²SCAN single point, 2 runs (4 atoms): 3 s (5×5×5 k-mesh) and 4 s (7×7×7 k-mesh) on 4 vCPUs (Intel Xeon).", "r²SCAN single point with band energies, 5 runs (4 atoms, 6×6×6 k-mesh): from 4 s to 8 s (both of those: bands at 38 k-points) on 4 vCPUs (Intel Xeon), summing to 28 s.", "r²SCAN+SOC single point with band energies (4 atoms, 5×5×5 k-mesh, with a search for the band edges over many further k-points): 12 s on 16 vCPUs (Intel Xeon).", "Together these used 13 vCPU-minutes.", "Of these, the runs added for a study of the band edges with spin–orbit coupling (methods run: r²SCAN, r²SCAN+SOC) used 5.5 vCPU-minutes.", "A calculation may also rest on runs that weren't added for it."]}}